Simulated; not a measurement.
{"formula": "SrAlSi5O2N7", "space_group": "P1", "property": "band gap", "method": {"name": "HSE06, without phonons or spin–orbit coupling, but for the values that name the coupling", "program": "dft"}, "notes": ["Coordinates of k are in the reciprocal axes of the conventional cell."], "structure": {"cell": {"a": 4.897, "b": 6.782, "c": 6.814, "alpha": 74.94, "beta": 69.41, "gamma": 68.91}, "sites": [["Sr", "1a", 0, 0, 0], ["Al", "1a", 0.5637, 0.4952, 0.1316], ["Si", "1a", 0.065, 0.2982, 0.3182], ["Si", "1a", 0.2277, 0.8231, 0.4648], ["Si", "1a", 0.2449, 0.4329, 0.8385], ["Si", "1a", 0.5581, 0.1079, 0.518], ["Si", "1a", 0.7322, 0.624, 0.6439], ["O", "1a", 0.3531, 0.7394, 0.2334], ["O", "1a", 0.8157, 0.4651, 0.4758], ["N", "1a", 0.0548, 0.651, 0.6694], ["N", "1a", 0.3768, 0.193, 0.754], ["N", "1a", 0.4328, 0.2638, 0.3018], ["N", "1a", 0.5072, 0.5268, 0.8728], ["N", "1a", 0.5132, 0.8595, 0.5328], ["N", "1a", 0.958, 0.0652, 0.4276], ["N", "1a", 0.9814, 0.4039, 0.0828]], "relaxed_in": "r²SCAN", "starting_structure": "a calculated one from the Materials Project"}, "values": {"band_gap_eV": 4.75, "gap_type": "indirect", "valence_top_at": "zone-boundary point k = (0, 0.5, 0.5)", "conduction_bottom_at": "Γ", "least_direct_gap_eV": 5.21, "least_direct_gap_at": "Γ", "band_gap_with_spin_orbit_eV": 4.75}, "ground_state": {"method": "r²SCAN", "program": "dft", "energy_above_hull_meV_per_atom": 21, "band_gap_eV": 3.97, "magnetic_order": "none"}, "notes_on_the_results": {"notes": ["Spin–orbit coupling doesn't change the gap in r²SCAN on this structure, and so is taken not to change HSE06's."], "on_the_method": {"known_error": "In our tests on crystals other than halides to which it gave 4 to 6 eV, HSE06 missed 14 measured band gaps by 0.4 eV on average, nearly always too narrow, and 28 edges of absorption by as much, either way."}}, "run_times": {"this_property": ["HSE06 single point with band energies (16 atoms, 36 k-points, bands at 6 k-points): 24 s on 16 vCPUs (AMD EPYC).", "r²SCAN+SOC single point with band energies (16 atoms, 60 k-points, with a search for the band edges over many further k-points): 40 s on 16 vCPUs (AMD EPYC).", "Together these used 17 vCPU-minutes.", "Of these, the runs added for a study of the band edges with spin–orbit coupling (methods run: r²SCAN+SOC) used 11 vCPU-minutes.", "A calculation may also rest on runs that weren't added for it."]}}